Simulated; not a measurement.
{"formula": "C13H12ClN3O4", "space_group": "C2/c", "property": "band gap", "method": {"name": "HSE06, without phonons or spin–orbit coupling, but for the values that name the coupling", "program": "dft", "known_error": ""}, "notes": ["Coordinates of k are in the reciprocal axes of the conventional cell."], "structure": {"cell": {"a": 14.938, "b": 13.266, "c": 6.441, "beta": 101.27}, "sites": [["C", "4e", 0, 0.1649, 0.25], ["C", "8f", 0.0826, 0.0058, 0.2858], ["C", "8f", 0.0829, 0.1136, 0.2845], ["C", "8f", 0.1635, 0.0484, 0.8218], ["C", "8f", 0.1687, 0.1631, 0.3178], ["C", "8f", 0.2469, 0.0024, 0.356], ["C", "8f", 0.2483, 0.1101, 0.3511], ["H", "4e", 0, 0.2469, 0.25], ["H", "4e", 0, 0.8811, 0.25], ["H", "8f", 0.1136, 0.4895, 0.0772], ["H", "8f", 0.1618, 0.13, 0.8226], ["H", "8f", 0.1694, 0.2449, 0.3172], ["H", "8f", 0.1714, 0.378, 0.0704], ["H", "8f", 0.1863, 0.352, 0.625], ["O", "8f", 0.0213, 0.3933, 0.5817], ["O", "8f", 0.0776, 0.2672, 0.8353], ["N", "4e", 0, 0.9578, 0.25], ["N", "8f", 0.1734, 0.4517, 0.1085], ["Cl", "4e", 0, 0.669, 0.25]], "relaxed_in": "r²SCAN+rVV10", "starting_structure": "a measured one from the Crystallography Open Database"}, "values": {"band_gap_eV": 2.5, "gap_type": "indirect, but nearly direct", "valence_top_at": "Γ", "conduction_bottom_at": "zone-boundary point k = (0.5, 0.5, 0)", "least_direct_gap_eV": 2.51, "least_direct_gap_at": "zone-boundary point k = (0.5, 0.5, 0)", "band_gap_with_spin_orbit_eV": 2.5}, "ground_state": {"method": "r²SCAN+rVV10", "program": "dft", "energy_above_hull_meV_per_atom": 426, "band_gap_eV": 1.89, "magnetic_order": "none"}, "notes_on_the_results": {"notes": ["Spin–orbit coupling doesn't change the gap in r²SCAN on this structure, and so is taken not to change HSE06's.", "The remaining notes are on the crystal's structure and ground state.", "Its volume ends 6% smaller than in the measured structure from which it began. The calculation leaves out thermal and zero-point expansion."]}, "run_times": {"this_property": ["HSE06 single point with band energies (66 atoms, 16 k-points, bands at 1 k-point): 61 s on 32 vCPUs (Intel Xeon).", "r²SCAN single point, 2 runs (66 atoms): 12 s (75 k-points) and 13 s (16 k-points) on 16 vCPUs.", "r²SCAN single point with band energies, 2 runs (66 atoms, 16 k-points): 36 s (bands at 42 k-points) and 48 s (bands at 69 k-points) on 16 vCPUs (Intel Xeon).", "r²SCAN+SOC single point with band energies (66 atoms, 16 k-points, with a search for the band edges over many further k-points): 24 s on 16 vCPUs (Intel Xeon).", "Together these used 68 vCPU-minutes.", "Of these, the runs added for a study of the band edges with spin–orbit coupling (methods run: r²SCAN, r²SCAN+SOC) used 35 vCPU-minutes.", "A calculation may also rest on runs that weren't added for it."]}}